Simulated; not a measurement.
{"formula": "Sn", "space_group": "Fd-3m", "property": "dilute substitutional solute", "of": {"solute": "Ru"}, "method": {"name": "r²SCAN supercell, relaxed in a fixed cell and corrected for its strain", "program": "dft", "known_error": "In pure non-magnetic metals, plain r²SCAN missed 22 measured heats of solution by 0.13 eV on average and up to 0.5, 32 changes of volume by 0.6 Å³ and up to 3.8, with transition metals' the worst, and 18 bindings with a vacancy by 0.07 eV and up to 0.2, and all three heats at saturation were 0.3 to 0.7 eV too high."}, "notes": ["One atom of Ru took the place of one of Sn in a supercell of 54 atoms that repeats every 13.9 Å, and the atoms were relaxed in the fixed cell.", "No site between the atoms was calculated. Each relaxation kept its starting symmetry, so a lower form with less would have been missed. Zero-point motion and the entropy of vibrations are left out.", "The values leave out spin–orbit coupling."], "caution": "Some of these results are doubtful; see the notes after them.", "values": {"replaces": "Sn", "heat_of_solution_from_its_element_eV": 2.03, "heat_of_solution_at_saturation_eV": 2.59, "change_of_volume_Å3_per_solute_atom": -22.3, "strongest_binding_with_a_neighbouring_vacancy_eV": null}, "structure": {"origin_choice": 2, "cell": {"a": 6.566}, "sites": [["Sn", "8a", 0.125, 0.125, 0.125]], "relaxed_in": "r²SCAN", "starting_structure": "a measured one from the Crystallography Open Database"}, "ground_state": {"method": "r²SCAN", "program": "dft", "energy_above_hull_meV_per_atom": 0, "magnetic_order": "none"}, "notes_on_the_results": {"notes": ["With a vacancy of Sn at 2.84 Å, a check fails. The electrons or holes that it frees crowd the bands of so small a supercell, which can make its energy far too high. So any figure below for the binding energy is only as calculated, and doesn't count as a value.", "Its heat of solution is 2.03 eV, counted from hcp Ru (space group P6_3/mmc). At saturation the heat is 2.59 eV, with a chemical potential, counted from the element at 0 K, of −0.55 eV for Ru, in equilibrium with solid Ru₃Sn₇ from the Materials Project. The higher that is, the less dissolves.", "Relaxing moves the nearest atoms: 4 Sn by 0.27 Å inwards on average. By the cell's stress and the host's bulk modulus, each atom of Ru would shrink the crystal by 22.3 Å³, or 63% of a mean atom's volume. For the fixed cell's strain, 0.02 eV has been taken off its energy there. For so large a misfit, larger cells changed the heats by up to 0.2 eV in our tests. The Ru has next to no moment.", "Its binding energy with a vacancy of Sn at 2.84 Å is 0.31 eV, so they attract. There the Ru moves 1.42 Å towards the empty site, which is 50% of the way. That is counted from the solute and the vacancy in cells of their own, with every cell corrected for its strain.", "Only the neutral solute was calculated. The host's bands only touch or overlap slightly, so the real crystal may have a gap, and a charged solute may then cost less.", "The remaining notes are on the crystal's structure and ground state.", "The ground state's bands, in r²SCAN, touch or overlap only slightly, and that functional can close a real gap."]}, "run_times": {"this_property": ["Choice of a supercell: 7 s on 16 vCPUs (Intel Xeon).", "r²SCAN single point, 3 runs (2 atoms, 15×15×15 k-mesh): 4 to 6 s each on 4 vCPUs (AMD EPYC), summing to 15 s.", "r²SCAN single point, 6 runs: from 29 s (54 atoms, 2×2×2 k-mesh, spin-polarised) to 2.3 min (53 atoms, 5×5×5 k-mesh) on 16 vCPUs, summing to 9.0 min.", "r²SCAN relaxation in a fixed cell, 7 runs (2×2×2 k-mesh): from 21 s (54 atoms, 4 steps) to 85 s (53 atoms, 11 steps) on 16 vCPUs (AMD EPYC), summing to 4.4 min.", "Together these used 3.6 vCPU-hours.", "Its runs, timed or not, include those on the perfect crystal, but not any shared ones behind its elements' energies and its competing phases."]}}